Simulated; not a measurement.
{"formula": "La2Pd6Sb", "space_group": "C2/m", "property": "Bader charges", "method": {"name": "r²SCAN, with Bader's analysis of the density", "program": "our DFT code", "known_error": "In our tests on over 100 crystals, our DFT code's and VASP's mean charges of an element differed by 0.01 e in the median, and by about 0.3 e at most, in perchlorates, where our DFT code's match a calculation with all the electrons."}, "notes": ["Sites are numbered by element in the order of the structure's list, and are given only where an element's atoms differ by 0.05 e or more.", "A Bader charge is not an oxidation state: in a salt it's usually smaller, and in an alloy it also counts how the atoms share the space.", "Our own script averages the atoms' charges, and gives any maximum of the density on a bond between two like atoms of a non-metal or metalloid to those atoms.", "Electrons between the atoms, as in an electride, count as an atom's unless the density has a maximum there.", "The values leave out spin–orbit coupling."], "structure": {"cell": {"a": 10.005, "b": 5.78, "c": 6.408, "beta": 103.15}, "sites": [["La", "4i", 0.3643, 0, 0.1833], ["Pd", "4i", 0.1215, 0, 0.6777], ["Pd", "8j", 0.1401, 0.2603, 0.3216], ["Sb", "2a", 0, 0, 0]], "relaxed_in": "r²SCAN", "starting_structure": "a calculated one from the Alexandria database"}, "values": {"mean_charges_e": {"La": 1.58, "Pd": -0.53, "Sb": 0.03}, "charges_of_unlike_sites_e": {"Pd1": -0.48, "Pd2": -0.56}, "mean_basin_volumes_Å3": {"La": 21.1, "Pd": 19.5, "Sb": 21.4}}, "ground_state": {"method": "r²SCAN", "program": "our DFT code", "energy_above_hull_meV_per_atom": 55, "magnetic_order": "none"}, "run_times": {"this_property": ["Our DFT code, r²SCAN single point with Bader charges (9 atoms, 540 k-points): 15 s on 16 vCPUs (AMD EPYC)."]}}